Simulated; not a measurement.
{"fragment": "Al(CH2CHCH2)", "formula": "AlC3H5", "face": "Ni₂Al₃(10-11)", "about": "Part of a network of reactions for the thermal atomic layer deposition of Ni2Al3 on itself. The slab was cut from the crystal at rev-vdW-DF2's lattice (a = 4.023, c = 4.895 Å), and is 8.5 Å thick, with its lowest 56% of atoms held and Al outermost. In rev-vdW-DF2 it had the lowest surface energy of 27 endings of 9 low-index faces that aren't polar, each in its smallest cell, at chemical potentials midway between those of the film's equilibria with its two neighbouring solids. In rev-vdW-DF2's tests of this slab with Cl, CO and an adatom, a finer k-mesh than the energies' moved an energy of adsorption by up to 0.01 eV (0.9%), a wider cell (where the site was the same) by 0.01 eV (0.9%), and more held layers by 0.04 eV (2.9%), where the percentages are of those energies' mean size.", "method": "Plane-wave PAW DFT. rev-vdW-DF2 made the structures and vibrations, from starts that learned potentials proposed, and r²SCAN+rVV10, optB88-vdW and RPBE are single points on those structures. optB88-vdW is close kin to rev-vdW-DF2, so their agreement shows little, and RPBE has no dispersion, so it binds large fragments too weakly. A star marks what is adsorbed. Each fragment is alone in its cell on a clean face, where a film that grows is crowded and rough. Energies are electronic, with no zero-point energy unless they say so. The slab is Al60Ni30, with its lowest 50 atoms held, in a cell of 1.21 nm² by 25 Å, with a dipole correction. Its k-mesh is 2×2 shifted for structures and 3×3 for energies, which are extrapolated from a Gaussian smearing of 0.2 eV. Each energy had a search for lower electronic states. rev-vdW-DF2's also tested for a magnet, and the other methods have spin only where it found one. Free molecules and solids were relaxed in rev-vdW-DF2 too, in cells and meshes of their own, and each method has one cutoff for them and the slab. Atoms count as bonded within 1.22 times the sum of their covalent radii plus 0.1 Å, and hollows of different stacking aren't told apart. Wavenumbers are with the slab held still, so by the reduced mass the stretch of a bond to one of its atoms is too low, by up to about half where that atom is much the lighter.", "search": "The learned potential PET-MAD relaxed 112 starts, which were made by docking it at random sites. It then tried 64 changes to the lowest. Another learned potential relaxed 144 more starts. DFT relaxed 4 of the proposed structures.", "known_errors": ["Against 9 binding energies of H, O and small molecules on Ru, Rh and Ir, derived from measurements, the mean absolute error was 0.33 eV (29% of the mean size) in rev-vdW-DF2, 0.49 (43%) in r²SCAN+rVV10, 0.33 (29%) in optB88-vdW and 0.29 (25%) in RPBE. In rev-vdW-DF2, all of them were too strong. RPBE's error is mostly that of NH₃ and two alkanes, which it binds too weakly or not at all. In rev-vdW-DF2, 7 differences between them of over 0.2 eV (0.61 on average) were 25% off, and 100% had the right sign. So rev-vdW-DF2 missed our pass mark (0.2 eV and 25%, with differences under 50% off and 85% right in sign). Trends between faces are barely tested. No measured case had a halogen, a precursor or a large ligand, or was on Mo or a compound.", "In all 26 whole reactions that were checked against tabulated enthalpies (of metal halides, carbonyls and RuO₄), all four methods put the way from the gaseous precursor to the film too far uphill, by a mean 1.6 to 1.9 eV a molecule (47% to 57% of the mean size). Their spread doesn't show this error, and how it's shared among the steps is unknown.", "A random 75 early fragments were searched again, about three times as hard and from another seed. In rev-vdW-DF2 that found a state over 0.1 eV lower (3% of a mean formation energy) in 6 of them, by at most 0.8 eV. The larger ones among them had had about 50 to 65 starts on PET-MAD, where later ones have 112."], "formation_energy_eV": {"reaction": "Al(solid) + 3 CH4(g) → Al(CH2CHCH2)* + 3.5 H2(g)", "rev-vdW-DF2": 2.19, "r²SCAN+rVV10": 2.59, "optB88-vdW": 2.03, "RPBE": 3.04, "range": "1.01 eV, 41% of their mean size (0.56 eV without RPBE)", "signs": "agree"}, "in_rev-vdW-DF2": {"bonded": "Al to 4 Al; C to 1 Al (×2)", "bonds_to_the_slab_Å": {"Al1–Al(s)": [2.6, 2.68, 2.69, 2.71], "C2–Al(s)": [2.04], "C5–Al(s)": [2.12]}, "own_bonds_Å": {"C2–H3": 1.11, "C2–H4": 1.11, "C2–C5": 1.53, "C5–H6": 1.11, "Al1–C7": 1.99, "C5–C7": 1.54, "C7–H8": 1.1, "C7–H9": 1.1}, "bader_charge_e": -1.08, "bader_charges_e": {"Al1": 0.79, "C2": -0.62, "H3": -0.01, "H4": -0.04, "C5": -0.54, "H6": -0.03, "C7": -0.63, "H8": 0.0, "H9": 0.01}, "work_function_eV": {"clean": 3.87, "with_it": 4.09}, "largest_move_of_a_slab_atom_Å": 0.48, "poses_and_their_eV_above_it_on_the_structures_mesh": [["Al to 4 Al; C to 1 Al (×2)", 0.0], ["Al to 4 Al; C to 1 Al (×2)", 0.24], ["Al to 4 Al; C to 1 Al", 0.27], ["Al to 4 Al", 0.29]], "structure_Å": "Al1 0.00 0.00 1.92; C2 -0.28 -3.69 2.18; H3 -0.60 -4.38 2.97; H4 0.79 -3.47 2.37; C5 -1.07 -2.38 2.21; H6 -2.15 -2.59 2.33; C7 -0.61 -1.34 3.26; H8 -1.44 -0.96 3.87; H9 0.18 -1.72 3.92; Al(s) -1.71 0.90 0.06; Al(s) 1.54 -1.05 -0.02; Al(s) 1.00 1.72 0.25; Al(s) -1.11 -1.76 0.18; Al(s) -0.35 -4.50 0.31"}, "run_times": ["a search for a fragment's poses with the learned potential PET-MAD (99 atoms): 839 s on 16 vCPUs (AMD EPYC).", "relaxations with a learned potential, and not DFT (99 atoms): 29 s on one shared H100.", "rev-vdW-DF2 relaxation of a slab, 5 runs (90 to 99 atoms): 31 to 312 s each on 16 vCPUs (AMD EPYC, Intel Xeon).", "rev-vdW-DF2 single point on a slab, with a search for lower electronic states, 3 runs (90 to 99 atoms): 43 to 650 s each on 16 vCPUs (AMD EPYC, Intel Xeon).", "r²SCAN+rVV10 single point on a slab, with a search for lower electronic states, 2 runs (90 to 99 atoms): 126 to 135 s each on 16 vCPUs (AMD EPYC).", "optB88-vdW single point on a slab, with a search for lower electronic states, 2 runs (90 to 99 atoms): 32 to 39 s each on 16 vCPUs (AMD EPYC).", "RPBE single point on a slab, with a search for lower electronic states, 2 runs (90 to 99 atoms): 33 to 42 s each on 16 vCPUs (AMD EPYC).", "rev-vdW-DF2 force constants of an adsorbate by finite differences in the DFT code, 2 runs (99 atoms): 285 to 355 s each on 16 vCPUs (AMD EPYC)."]}